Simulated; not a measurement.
{"formula": "Ni8Pd2Cu", "space_group": "P-1", "property": "magnetocrystalline anisotropy and orbital moments", "method": {"name": "r²SCAN with spin–orbit coupling, in the projected form, by second variation, summed by tetrahedra, without the spins' canting", "program": "dft", "known_error": "On 20 ferromagnetic metals in our tests, given their measured structures and orders, it had the measured easy direction for 16 and the anisotropy constant within a factor of two for 10, but another order can reverse its sign. r²SCAN has no unique form for spins that can tilt. On 60 random magnets with small cells, in the DFT code but with smearing, older PAW data and coarser k-meshes, the spin–orbit part in its multicollinear form, which we trust less, differed from the projected form's by a median of 21%, and had the other sign for 6."}, "notes": ["The anisotropy field is 2K/M, the magnetic hardness is √(K/μ₀M²), and the bound on the energy product is for a coercivity as large as that field.", "The anisotropy is for 0 K, and includes the dipolar energy. We haven't tested the orbital moments against measurements.", "An element's sites are numbered as they come in the structure.", "The remaining notes are on the crystal's structure and ground state.", "r²SCAN can give a metal moments that are too large, or that the real one lacks, and can choose the wrong order."], "values": {"anisotropy_constant_MJ_per_m3": 0.24, "anisotropy_energy_meV_per_magnetic_atom": 0.024, "easy_axis": "[0.77 0.75 1]", "hard_axis": "[1 −0.86 0.05]", "direction_is_clear_of_the_k_point_error": true, "anisotropy_field_T": 1.0, "magnetic_hardness_parameter": 0.92, "bound_on_the_energy_product_kJ_per_m3": 72, "spin_magnetisation_T": 0.6, "orbital_moments_μB": {"spins along [0.77 0.75 1]": {"Ni1": 0.063, "Ni2": 0.061, "Ni3": 0.056, "Ni4": 0.061, "Pd": 0.021}, "spins along [1 0.61 −0.56]": {"Ni1": 0.059, "Ni2": 0.06, "Ni3": 0.057, "Ni4": 0.057, "Pd": 0.021}}}, "structure": {"cell": {"a": 4.388, "b": 5.646, "c": 5.678, "alpha": 107.45, "beta": 97.35, "gamma": 104.9}, "sites": [["Ni", "2i", 0.0853, 0.3567, 0.8093], ["Ni", "2i", 0.1814, 0.7359, 0.6376], ["Ni", "2i", 0.2677, 0.0784, 0.4563], ["Ni", "2i", 0.4491, 0.8284, 0.0943], ["Pd", "2i", 0.363, 0.4535, 0.2638], ["Cu", "1a", 0, 0, 0]], "relaxed_in": "r²SCAN", "starting_structure": "a calculated one from the Alexandria database"}, "ground_state": {"method": "r²SCAN", "program": "dft", "energy_above_hull_meV_per_atom": 67, "magnetic_order": "ferromagnetic"}, "notes_on_the_results": {"notes": ["Spin–orbit coupling is added to the collinear state by second variation. In r²SCAN the spin moments within atomic spheres are Ni1 0.85, Ni2 0.84, Ni3 0.85, Ni4 0.82, Pd 0.23 μB.", "The easiest direction is [0.77 0.75 1]. Spins along [1 0.61 −0.56] cost 0.0240 meV per magnetic atom more, and along [1 −0.86 0.05], the hardest, 0.0420. The barrier between the first two is K = 0.243 MJ/m³, to within about 0.056 from the k-points and how they are summed.", "In meV per magnetic atom, the energy along [1 0.61 −0.56] less that along [0.77 0.75 1] is made of +0.0198 from spin–orbit coupling in second variation with smearing, +0.0036 from removing the smearing and +0.0006 from the dipolar fields between the atoms (without a sample's shape). Half the change in each element's spin–orbit energy is Ni +0.0376, Pd −0.0192, Cu +0.0015. That splits what two elements cause together equally between them, and would add up to the first part if second order were exact.", "Orbital moments are means over a site's atoms, projected on orthogonalised (Löwdin) atomic orbitals, in second variation, and positive where parallel to the atom's spin.", "The dipolar part is summed over the spin density of the run without spin–orbit coupling. It leaves out each atom's field on itself, taking an atom to be all the points that lie nearest to it.", "In its projected form, r²SCAN sees the spin density only along the direction that is being tested, so a tilt of the spins away from that direction has no exchange field. Symmetry lets the spins cant when they lie along some of these directions. The projected form leaves out the energy of that canting, which can exceed the whole anisotropy, and reverse its sign.", "The finest k-mesh has 2,880 points. The directions' energies are summed on it by tetrahedra, which have no smearing but converge more slowly with the k-mesh. The density, the spin and orbital moments and the elements' shares have a Gaussian smearing of 0.1 eV. The PAW data and the cutoff, of 528 eV, are the defaults of the DFT code."]}, "run_times": {"this_property": ["r²SCAN single point (11 atoms, 360 k-points, spin-polarised): 2.0 min on 16 vCPUs (Intel Xeon).", "NumPy and SciPy, dipolar sum over the spin density: 4 s on 16 vCPUs (Intel Xeon).", "r²SCAN single point with force-theorem magnetic anisotropy, continued from the converged state (11 atoms, 360 k-points, 2,880-point k-mesh for the non-self-consistent bands, spin-polarised): 20 min on 16 vCPUs (Intel Xeon).", "Together these used 5.9 vCPU-hours."]}}